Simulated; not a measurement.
{"title": "Si₂H₆(g) → SiH₃* + SiH₃*, at the two atoms of one dimer (bare Si and bare Si) on otherwise H-covered Si(001)-2×1, with one C atom just under the site", "sort": "dissociative adsorption", "process": "epitaxy on Si from the vapour, or its doping, pretreatment or contamination", "equation": "Si₂H₆(g) → SiH₃* + SiH₃*", "surface": "H-covered Si(001)-2×1, with one C atom just under the site: rows of dimers, eight to a cell. Each dangling bond bears H, except at the reacting site. The site is the two atoms of one dimer (Si and Si), which are bare. What it costs to uncover a site isn't counted. In the equation, * marks a group on the surface.", "molecules": ["disilane"], "series": [{"series": "dissociative adsorption, as a guest atom changes (reaction: Si₂H₆(g) → SiH₃* + SiH₃*; crystal: Si; face: (001)-2×1; cover of the other sites: H; at the two atoms of one dimer (bare Si and bare Si))", "what_changes": "a guest atom", "here": "with one C atom just under the site"}, {"series": "dissociative adsorption, as the reaction changes (crystal: Si; face: (001)-2×1; cover of the other sites: H; a guest atom: with one C atom just under the site; at the two atoms of one dimer (bare Si and bare Si))", "what_changes": "the reaction", "here": "Si₂H₆(g) → SiH₃* + SiH₃*"}], "method": {"slab": "The slab has 7 atomic layers, and was built at the bulk's r²SCAN+rVV10 lattice constants. Its lowest two layers are held, as is the underside's ending of H. The top's reconstruction and cover were chosen, and weren't tested against others. For this record DFT relaxed all but the 64 held atoms of the slab's 158 (Si₁₁₁CH₄₆), in a periodic cell of 15.37 by 15.37 Å at 90° (2.36 nm²) that is 27.5 Å high.", "dft": "Plane-wave PAW DFT in our DFT code, with a cutoff of 510 eV (around which the plane waves fade out), the single k-point (0.25, 0.25), Gaussian smearing of 0.02 eV and a dipole correction. Each gas is one molecule in a box, at the same cutoff. Structures were converged on r²SCAN+rVV10's own forces, to 0.03 eV/Å unless a doubt says otherwise, by our optimiser, in which a learned potential only chooses the next point. Each energy is then a single point with a search for lower electronic states, magnetic ones included. The values in HSE06-D3(BJ), rev-vdW-DF2 and RPBE are such single points on r²SCAN+rVV10's structures, and not those methods' own minima or saddles. RPBE has no dispersion term, so can put a state that dispersion binds, as it does a large adsorbed molecule, far too high.", "search": "Paths were searched with the potential PET-MAD (PET-MAD-S 1.6, learned from r²SCAN without spin), with D3(BJ) added. From 2 choices of reacting atoms it relaxed 112 poses with the bonds half made, tried to climb from 20 of them to saddles, and drove the bonds from 10 other starts, and found 9 paths, repeats included. 3 of the lowest paths were then tried in DFT. The record gives one that runs downhill from the gas if there is one, and otherwise the lowest, preferring those without side reactions. Each saddle has a negative curvature in DFT, and was followed down on both sides. A lower path, or another reaction altogether, may exist. Any barrier between the gas and the path's start wasn't searched for in DFT.", "clusters": "A value “on a cluster” is the slab's in HSE06-D3(BJ), plus the named method's less HSE06-D3(BJ)'s on CH20Si11, which is cut from each structure around the reacting atoms, with H on its 14 cut bonds. A gas is its own cluster. Those runs are our DFT code's, all-electron and scalar-relativistic, with the functionals in x2c-TZVPPall with added diffuse functions, and with no counterpoise correction. CCSD(T) is on restricted Hartree–Fock orbitals, with a frozen core and frozen natural orbitals, in x2c-TZVPPall, and MP2 adds the step to x2c-QZVPPall with diffuse functions, without extrapolating. Whatever the cluster leaves out, such as most of a molecule's binding by dispersion, stays the hybrid's. As a test of the cut, the change from r²SCAN+rVV10 to HSE06-D3(BJ) in the barrier differs by 0.03 eV between cluster and slab, or 6% of that value.", "zero_point_terms": "They are harmonic, from the vibrations of 15 atoms at and around the reacting bonds, with all the others held. Each is for r²SCAN+rVV10's own states, and needn't suit a method whose value is between others.", "warnings": "The optimiser's points go through the program's interface for dynamics, which can warn of a trajectory's energy whenever the search jumps to an unrelated structure. A real change of electronic state at a given structure shows against its single point, and is then listed as a doubt."}, "known_errors": ["This sort of step missed our check against measurements. Against 3 measured activation energies of hydrides' and HCl's sticking on Si(001) and Ge(001), with zero-point terms added and the lowest of our mechanisms for each, r²SCAN+rVV10 was off by 0.33 eV on average (98% of their mean size), and too low in each. On the same structures the error was 0.26 eV (77%) in HSE06-D3(BJ), 0.21 eV (62%) in rev-vdW-DF2, 0.19 eV (57%) in RPBE. An apparent activation energy of sticking is only a rough measure of the saddle's energy from the gas.", "In 94 random steps of this kind, a second search with two to four times the tries found a path more than 0.1 eV lower, or one with no barrier, in 6, where barriers averaged 1.0 eV. Six slower ones hadn't ended, and neither search can find a mechanism that wasn't among its routes.", "On our structures, mostly of non-metals, VASP's single points repeated 133 of r²SCAN+rVV10's barriers to 0.008 eV on average (1% of their mean size), and 159 reaction energies to 0.012 eV (1%). A finer k-mesh moved such values by under 0.01 eV on average (under 1%), and by 0.17 eV at most.", "Energies are electronic ones, extrapolated to no smearing, with no zero-point, thermal or entropy terms and no spin–orbit coupling. They hold for this slab and coverage, and the slab's size wasn't varied for this case."], "doubts": ["Some of these results are doubtful; see the notes after them."], "reacting_bonds": {"site_and_mechanism": "SiH₃ goes to a surface Si atom and SiH₃ to the other", "bonds_to_form": ["Si159–Si12", "Si160–Si11"], "bonds_to_break": ["Si159–Si160"]}, "outcome": "One saddle was found on the path.", "values": [{"quantity": "barrier", "definition": "The energy of the saddle less that of the path's start.", "eV": {"r²SCAN+rVV10": 0.52, "CCSD(T) on a cluster": 0.73, "HSE06-D3(BJ)": 0.57, "rev-vdW-DF2": 0.53, "RPBE": 0.53, "ωB97M-V on a cluster": 0.73}, "agreement": "The slab's 3 methods with dispersion span 0.05 eV, or 10% of r²SCAN+rVV10's value.", "zero_point_term_to_add_eV": {"r²SCAN+rVV10": -0.07}}, {"quantity": "saddle's energy from the gas", "definition": "The energy of the saddle less that of the reactants apart. It's negative where the saddle lies below the gas's level.", "eV": {"r²SCAN+rVV10": 0.04, "CCSD(T) on a cluster": 0.2, "HSE06-D3(BJ)": -0.13, "rev-vdW-DF2": 0.07, "RPBE": 0.68, "ωB97M-V on a cluster": 0.11}, "agreement": "The slab's 3 methods with dispersion disagree on the sign, and span 0.20 eV. RPBE, without dispersion, has the same sign as r²SCAN+rVV10.", "zero_point_term_to_add_eV": {"r²SCAN+rVV10": -0.03}}, {"quantity": "reverse barrier", "definition": "The energy of the saddle less that of the path's end.", "eV": {"r²SCAN+rVV10": 2.72, "CCSD(T) on a cluster": 3.0, "HSE06-D3(BJ)": 2.79, "rev-vdW-DF2": 2.57, "RPBE": 2.47, "ωB97M-V on a cluster": 2.92}, "agreement": "The slab's 3 methods with dispersion span 0.22 eV, or 8% of r²SCAN+rVV10's value.", "zero_point_term_to_add_eV": {"r²SCAN+rVV10": -0.09}}, {"quantity": "largest rise", "definition": "Each method's own largest rise from one state to a later one, between the reactants and the products, among the states that it calculated. In r²SCAN+rVV10 it's from the path's start to the saddle.", "eV": {"r²SCAN+rVV10": 0.52, "CCSD(T) on a cluster": 0.73, "HSE06-D3(BJ)": 0.57, "rev-vdW-DF2": 0.53, "RPBE": 0.68, "ωB97M-V on a cluster": 0.73}, "agreement": "The slab's 3 methods with dispersion span 0.05 eV, or 10% of r²SCAN+rVV10's value.", "zero_point_term_to_add_eV": {"r²SCAN+rVV10": -0.07}}, {"quantity": "adsorption energy", "definition": "The energy of the path's start less that of the reactants apart. It's negative where the gas binds, before it reacts. Only places near the reacting sites were searched.", "eV": {"r²SCAN+rVV10": -0.47, "CCSD(T) on a cluster": -0.53, "HSE06-D3(BJ)": -0.7, "rev-vdW-DF2": -0.47, "RPBE": 0.15, "ωB97M-V on a cluster": -0.61}, "agreement": "The slab's 3 methods with dispersion agree on the sign, and span 0.23 eV, or 49% of r²SCAN+rVV10's value. RPBE, without dispersion, has the opposite sign to r²SCAN+rVV10.", "zero_point_term_to_add_eV": {"r²SCAN+rVV10": 0.04}}, {"quantity": "reaction energy", "definition": "The energy of the path's end less that of the reactants apart. It's negative where the step releases energy. The product is the minimum in which this path ends, and may not be the lowest.", "eV": {"r²SCAN+rVV10": -2.68, "CCSD(T) on a cluster": -2.8, "HSE06-D3(BJ)": -2.92, "rev-vdW-DF2": -2.5, "RPBE": -1.78, "ωB97M-V on a cluster": -2.8}, "agreement": "The slab's 3 methods with dispersion agree on the sign, and span 0.42 eV, or 16% of r²SCAN+rVV10's value. RPBE, without dispersion, has the same sign as r²SCAN+rVV10.", "zero_point_term_to_add_eV": {"r²SCAN+rVV10": 0.06}}], "rate_constants": {"about": "log₁₀ of rates in s⁻¹ over one saddle at one site, by harmonic transition-state theory. Each takes its method's energies, and r²SCAN+rVV10's quantum vibrations of the atoms that the zero-point terms cover, with those under 50 cm⁻¹ raised to that. The spread is that of the methods with dispersion. It isn't the whole error, since tunnelling, other paths, anharmonic motion and the other atoms' entropy are left out. None is given where a barrier is too low for the theory, or from a molecule that the method binds by under 3kT. They haven't been checked against measurements, and aren't rates of growth or etching.", "tables": [{"of": "From the gas over the saddle. It's for a free site and an ideal gas at 1 Torr, and holds while adsorbed molecules mostly desorb again. None is given where they would mostly fill the site.", "rates": [{"celsius": 400, "log10_per_second": {"r²SCAN+rVV10": 1.5, "CCSD(T) on a cluster": 0.3, "HSE06-D3(BJ)": 2.8, "rev-vdW-DF2": 1.3, "RPBE": -3.3, "ωB97M-V on a cluster": 0.9}, "spread_in_decades": 2.5}, {"celsius": 600, "log10_per_second": {"r²SCAN+rVV10": 1.6, "CCSD(T) on a cluster": 0.7, "HSE06-D3(BJ)": 2.7, "rev-vdW-DF2": 1.5, "RPBE": -2.1, "ωB97M-V on a cluster": 1.2}, "spread_in_decades": 2.0}, {"celsius": 800, "log10_per_second": {"r²SCAN+rVV10": 1.8, "CCSD(T) on a cluster": 1.1, "HSE06-D3(BJ)": 2.6, "rev-vdW-DF2": 1.7, "RPBE": -1.2, "ωB97M-V on a cluster": 1.5}, "spread_in_decades": 1.5}, {"celsius": 1000, "log10_per_second": {"r²SCAN+rVV10": 2.0, "CCSD(T) on a cluster": 1.3, "HSE06-D3(BJ)": 2.7, "rev-vdW-DF2": 1.9, "RPBE": -0.6, "ωB97M-V on a cluster": 1.7}, "spread_in_decades": 1.4}]}, {"of": "From the path's start over the saddle. The molecule can desorb instead, so this doesn't rank gases by how readily they react.", "rates": [{"celsius": 400, "log10_per_second": {"r²SCAN+rVV10": 9.1, "CCSD(T) on a cluster": 7.5, "HSE06-D3(BJ)": 8.7, "rev-vdW-DF2": 8.9, "RPBE": null, "ωB97M-V on a cluster": 7.5}, "spread_in_decades": 1.6}, {"celsius": 600, "log10_per_second": {"r²SCAN+rVV10": 9.8, "CCSD(T) on a cluster": 8.6, "HSE06-D3(BJ)": 9.6, "rev-vdW-DF2": 9.8, "RPBE": null, "ωB97M-V on a cluster": 8.6}, "spread_in_decades": 1.2}, {"celsius": 800, "log10_per_second": {"r²SCAN+rVV10": 10.4, "CCSD(T) on a cluster": 9.4, "HSE06-D3(BJ)": 10.1, "rev-vdW-DF2": 10.3, "RPBE": null, "ωB97M-V on a cluster": 9.4}, "spread_in_decades": 1.0}, {"celsius": 1000, "log10_per_second": {"r²SCAN+rVV10": 10.7, "CCSD(T) on a cluster": 9.9, "HSE06-D3(BJ)": 10.5, "rev-vdW-DF2": 10.6, "RPBE": null, "ωB97M-V on a cluster": 9.9}, "spread_in_decades": 0.8}]}, {"of": "Backwards from the path's end over the saddle.", "rates": [{"celsius": 400, "log10_per_second": {"r²SCAN+rVV10": -7.0, "CCSD(T) on a cluster": -9.1, "HSE06-D3(BJ)": -7.5, "rev-vdW-DF2": -5.8, "RPBE": -5.1, "ωB97M-V on a cluster": -8.5}, "spread_in_decades": 3.3}, {"celsius": 600, "log10_per_second": {"r²SCAN+rVV10": -2.5, "CCSD(T) on a cluster": -4.1, "HSE06-D3(BJ)": -2.8, "rev-vdW-DF2": -1.6, "RPBE": -1.0, "ωB97M-V on a cluster": -3.6}, "spread_in_decades": 2.5}, {"celsius": 800, "log10_per_second": {"r²SCAN+rVV10": 0.4, "CCSD(T) on a cluster": -0.9, "HSE06-D3(BJ)": 0.1, "rev-vdW-DF2": 1.1, "RPBE": 1.6, "ωB97M-V on a cluster": -0.5}, "spread_in_decades": 2.0}, {"celsius": 1000, "log10_per_second": {"r²SCAN+rVV10": 2.4, "CCSD(T) on a cluster": 1.3, "HSE06-D3(BJ)": 2.1, "rev-vdW-DF2": 3.0, "RPBE": 3.4, "ωB97M-V on a cluster": 1.6}, "spread_in_decades": 1.7}]}]}, "states": {"about": "All of these are r²SCAN+rVV10's, unless a key names another method. An atom's number is its place in the cell, and a bonded neighbour is any atom within about 1.3 times the sum of the covalent radii, which at a saddle can be a mere contact. Energies count from the surface before the step, with any arriving gas far away. An imaginary wavenumber is from DFT's curvature along a direction that the optimiser's model gave, so its size is a lower limit. Stiff vibrations are the harmonic ones above 1300 cm⁻¹, of the atoms around the reacting bonds alone. Bader's charges are left out where their basins were doubtful, and on a slab with covalent bonds between like atoms, where their signs can mislead. Löwdin's are on another scale, and are too positive by the electrons that their orbitals miss, as their mean shows. A slab's gap and edges are those of the whole thin slab at its k-points, surface states and underside included, so they aren't the material's own. Those points omit Γ, so they can overstate even the slab's gap, and serve only to compare states. Where a molecule has no bound empty level, its LUMO is a state of its box. The dipole is the whole cell's, and is positive where its positive end is on top.", "in_order": [{"state": "the surface before the step", "is": "a minimum", "bonded_neighbours_Å": {"Si11": "C23 1.93, Si12 2.31, Si27 2.37", "Si12": "Si11 2.31, Si24 2.36, Si28 2.40"}, "loewdin_charges_e": {"Si11": 0.48, "Si12": -0.15, "mean of all atoms": 0.04}, "gap_eV": {"r²SCAN+rVV10": 1.13, "HSE06-D3(BJ)": 1.51}, "band_edges_from_the_vacuum_eV": {"r²SCAN+rVV10": {"highest_filled": -5.07, "lowest_empty": -3.95}, "HSE06-D3(BJ)": {"highest_filled": -5.25, "lowest_empty": -3.74}}, "dipole_e_Å": 0.13}, {"state": "the arriving gas", "is": "a molecule of Si₂H₆", "lengths_Å": {"Si159–Si160": 2.34}, "stiff_vibrations_per_cm": [2209, 2214, 2215, 2216, 2224, 2225], "bonded_neighbours_Å": {"Si159": "H164 1.48, H165 1.48, H166 1.48, Si160 2.34", "Si160": "H163 1.48, H162 1.48, H161 1.48, Si159 2.34"}, "loewdin_charges_e": {"Si159": 0.4, "Si160": 0.4, "mean of all atoms": 0.05}, "homo_lumo_gap_eV": {"r²SCAN+rVV10": 7.19, "HSE06-D3(BJ)": 7.45}}, {"state": "the path's start", "is": "a minimum", "energy_eV": -0.47, "lengths_Å": {"Si159–Si12": 3.82, "Si160–Si11": 3.05, "Si159–Si160": 2.34}, "stiff_vibrations_per_cm": [1891, 2192, 2199, 2244, 2250, 2265], "bonded_neighbours_Å": {"Si11": "H162 1.81, C23 1.94, Si12 2.38, Si27 2.39", "Si12": "Si24 2.37, Si11 2.38, Si28 2.41", "Si159": "H164 1.48, H165 1.48, H166 1.49, Si160 2.34", "Si160": "H161 1.48, H163 1.49, H162 1.55, Si159 2.34"}, "loewdin_charges_e": {"Si11": 0.5, "Si12": -0.24, "Si159": 0.41, "Si160": 0.49, "mean of all atoms": 0.04}, "gap_eV": {"r²SCAN+rVV10": 1.36, "HSE06-D3(BJ)": 1.77}, "dipole_e_Å": 0.46, "other_bonds_since_the_reactants": "Si11–H162 formed"}, {"state": "the saddle", "is": "a saddle", "energy_eV": 0.04, "lengths_Å": {"Si159–Si12": 2.56, "Si160–Si11": 2.9, "Si159–Si160": 2.42}, "angles_deg": {"Si160–Si159–Si12": 83, "Si159–Si160–Si11": 95}, "imaginary_wavenumber_per_cm": 233, "stiff_vibrations_per_cm": [1607, 1852, 2040, 2106, 2155, 2213], "bonded_neighbours_Å": {"Si11": "H162 1.64, C23 1.94, Si27 2.38, Si12 2.41, Si160 2.90", "Si12": "Si24 2.35, Si28 2.38, Si11 2.41, Si159 2.56", "Si159": "H164 1.48, H165 1.51, H166 1.54, Si160 2.42, Si12 2.56", "Si160": "H161 1.50, H163 1.50, H162 1.69, Si159 2.42, Si11 2.90"}, "loewdin_charges_e": {"Si11": 0.48, "Si12": -0.08, "Si159": 0.39, "Si160": 0.36, "mean of all atoms": 0.04}, "gap_eV": {"r²SCAN+rVV10": 1.13, "HSE06-D3(BJ)": 1.57}, "dipole_e_Å": 0.04, "other_bonds_since_the_reactants": "Si11–H162 formed"}, {"state": "the path's end", "is": "a minimum", "energy_eV": -2.68, "lengths_Å": {"Si159–Si12": 2.34, "Si160–Si11": 2.35, "Si159–Si160": 4.13}, "stiff_vibrations_per_cm": [2195, 2196, 2202, 2205, 2210, 2216], "bonded_neighbours_Å": {"Si11": "C23 1.98, Si160 2.35, Si27 2.41, Si12 2.44", "Si12": "Si159 2.34, Si24 2.34, Si28 2.38, Si11 2.44", "Si159": "H164 1.48, H166 1.49, H165 1.49, Si12 2.34", "Si160": "H163 1.49, H162 1.49, H161 1.49, Si11 2.35"}, "loewdin_charges_e": {"Si11": 0.27, "Si12": -0.01, "Si159": 0.4, "Si160": 0.38, "mean of all atoms": 0.04}, "gap_eV": {"r²SCAN+rVV10": 1.85, "HSE06-D3(BJ)": 2.31}, "dipole_e_Å": 0.19}]}, "structures": {"about": "Positions in Å of the reacting groups and the atoms that hold them, with the vacuum along +z. The slab is periodic in its plane, so two bonded atoms may be printed a cell apart. The minima and saddles are r²SCAN+rVV10's.", "the path's start": "Si11 8.50 7.39 14.34; Si12 10.73 7.60 15.18; C23 7.92 5.76 13.47; Si24 11.38 5.84 13.73; Si27 7.74 9.56 13.69; Si28 11.34 9.49 13.81; Si159 9.26 6.42 18.50; Si160 7.63 7.54 17.26; H161 7.85 8.99 17.09; H162 7.54 6.99 15.82; H163 6.23 7.31 17.72; H164 9.83 5.30 17.72; H165 10.31 7.37 18.92; H166 8.57 5.88 19.70", "the saddle": "Si11 8.36 7.37 14.45; Si12 10.69 7.62 15.02; C23 7.90 5.75 13.48; Si24 11.39 5.80 13.71; Si27 7.74 9.55 13.70; Si28 11.37 9.55 13.79; Si159 10.79 7.39 17.57; Si160 8.38 7.38 17.35; H161 8.04 8.83 17.28; H162 7.62 7.09 15.87; H163 7.32 6.79 18.24; H164 11.24 5.98 17.69; H165 12.00 8.29 17.60; H166 10.30 7.77 18.98", "the path's end": "Si11 8.25 7.33 14.63; Si12 10.65 7.62 14.91; C23 7.90 5.76 13.49; Si24 11.39 5.77 13.69; Si27 7.76 9.50 13.71; Si28 11.36 9.58 13.76; Si159 11.28 7.70 17.16; Si160 7.21 7.10 16.73; H161 6.94 8.45 17.27; H162 5.93 6.37 16.57; H163 8.06 6.36 17.70; H164 11.09 6.39 17.83; H165 12.71 8.09 17.25; H166 10.46 8.72 17.87"}, "notes_on_the_results": {"doubts": ["Another proposed path, which might be lower, came to nothing in DFT. It reacted in another way first."]}, "run_times": ["relaxations with the learned potential PET-MAD and D3(BJ) (158 atoms): 66 s on 8 vCPUs (AMD EPYC).", "search for the step's paths with the learned potential PET-MAD and D3(BJ) (166 atoms): 4,414 s on 16 vCPUs (AMD EPYC).", "r²SCAN+rVV10 relaxation in our DFT code, with the learned potential PET-MAD choosing the steps, 4 runs (158 to 166 atoms): 56 to 109 s each on 16 vCPUs (AMD EPYC).", "r²SCAN+rVV10 single point in our DFT code, with a search for lower electronic states, 7 runs (158 to 166 atoms): 97 to 144 s each on 16 vCPUs (AMD EPYC).", "r²SCAN+rVV10 relaxation of a molecule in our DFT code, with the learned potential PET-MAD choosing the steps (8 atoms): 16 s on 8 vCPUs (AMD EPYC).", "r²SCAN+rVV10 single point of a molecule in our DFT code, with a search for lower electronic states (8 atoms): 25 s on 8 vCPUs (AMD EPYC).", "r²SCAN+rVV10 search for saddles and their ends in our DFT code, with the learned potential PET-MAD choosing the steps (166 atoms): 2,318 s on 16 vCPUs (AMD EPYC).", "rev-vdW-DF2 single point of a molecule in our DFT code, with a search for lower electronic states (8 atoms): 11 s on 8 vCPUs (AMD EPYC).", "RPBE single point of a molecule in our DFT code, with a search for lower electronic states (8 atoms): 6 s on 8 vCPUs (AMD EPYC).", "HSE06-D3(BJ) single point of a molecule in our DFT code, with a search for lower electronic states (8 atoms): 13 s on 8 vCPUs (AMD EPYC).", "rev-vdW-DF2 single point in our DFT code, with a search for lower electronic states (158 atoms): 83 s on 16 vCPUs (AMD EPYC).", "RPBE single point in our DFT code, with a search for lower electronic states (158 atoms): 53 s on 16 vCPUs (AMD EPYC).", "HSE06-D3(BJ) single point in our DFT code, with a search for lower electronic states (158 atoms): 27 s on one H200.", "rev-vdW-DF2 single points on 3 structures in our DFT code, with a search for lower electronic states (166 atoms): 209 s on 16 vCPUs (AMD EPYC).", "RPBE single points on 3 structures in our DFT code, with a search for lower electronic states (166 atoms): 165 s on 16 vCPUs (AMD EPYC).", "HSE06-D3(BJ) single points on 3 structures in our DFT code, with a search for lower electronic states (166 atoms): 65 s on one H200.", "r²SCAN+rVV10 force constants by finite differences in our DFT code, 4 runs (158 to 166 atoms): 424 to 999 s each on 16 vCPUs (AMD EPYC).", "r²SCAN+rVV10 force constants by finite differences in our DFT code (8 atoms): 80 s on 8 vCPUs (AMD EPYC).", "single points of a molecule or a capped cluster in HSE06-D3(BJ), ωB97M-V, r²SCAN+rVV10, in a triple-zeta basis, in our DFT code, 5 runs (8 to 32 atoms): 5 to 54 s each on 8 vCPUs (AMD EPYC).", "CCSD(T) of a molecule or a capped cluster in a triple-zeta basis, with MP2 in a quadruple-zeta one, in our DFT code, 4 runs (24 to 32 atoms): 259 to 297 s each on 32 vCPUs (AMD EPYC, Intel Xeon).", "CCSD(T) of a molecule or a capped cluster in a triple-zeta basis, with MP2 in a quadruple-zeta one, in our DFT code (8 atoms): 6 s on 8 vCPUs (AMD EPYC)."]}